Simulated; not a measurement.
{"title": "Ag dissolved in NiAl", "series": ["Ag in intermetallic compounds, on a host atom's site", "Guests in NiAl, on the Al site", "Guests in NiAl, on the Ni site"], "method": "Plane-wave PAW DFT in our DFT code, in a neutral periodic cell of the ideal crystal, of fixed size, at 0 K, with no zero-point energy or spin–orbit coupling. The learned potential PET-OMat-S 1.0 proposed starting structures, and gives none of the values. r²SCAN relaxed them with quicker settings: a 2×2×2 k-mesh, a smearing of 0.2 eV, coarser grids, larger cores for a host's late metals, and plane waves that fade out around 390 eV. r²SCAN's energies are single points at those structures, on a 6×6×6 mesh (interpolated from a coarser one) with that cutoff at 510 eV and a search for lower electronic and magnetic states, and are extrapolated from a smearing of 0.1 eV to none. PBEsol, RPBE and optB86b-vdW gave single points on the coarse mesh, with spin only where r²SCAN has moments and with those structures stretched to each one's own lattice, and take r²SCAN's correction for the mesh.", "definitions": "A solution energy is that of putting one guest atom in the crystal, and is positive where that costs energy. The guest comes from face-centred cubic Ag. A removed host atom goes to a reservoir at either of two limits. Each is where the host meets that pure element (face-centred cubic Ni; face-centred cubic Al) or, if that comes first, where the other element's vacancies cost nothing. Each method has its own limits, which are named as in r²SCAN. These are outer bounds, which ignore antisites, the host's other compounds and any that the guest would form. A relaxation volume is by how much the defect would swell a free crystal, from the cell's pressure. The strain energy is roughly what that swelling would take off the solution energy, and hasn't been taken off. A route's highest saddle includes the making of any vacancy, and so is its activation energy in equilibrium, along its easiest direction. Routes and sites that aren't listed aren't compared, and may be lower.", "known_errors": "These solution energies haven't been checked against measurements. In compounds, activation energies were on average 51% off the measured ones, and 9 of 10 were too high. That misses our mark for the values. In tests, a final mesh 1.6 times as dense moved 9 solution energies by 0.03 eV on average (0.9% of their size, and 0.06 eV at most). Cells of twice the size moved 15 solution energies by 0.05 eV on average (1.4% of their size, and 0.19 eV at most). VASP in our DFT code's place moved 9 solution energies by 0.01 eV on average (0.3% of their size, and 0.03 eV at most).", "doubts": ["Some of these results are doubtful; see the notes after them."], "host": {"name": "NiAl", "structure": "CsCl type", "space_group": "Pm-3m (221)", "r²SCAN lattice constants, Å": [2.864, 2.864, 2.864], "r²SCAN bulk modulus, GPa": 176, "supercell": "108 sites, at least 12.15 Å from their images", "formation energy, eV per atom": {"r²SCAN": -0.67, "PBEsol": -0.67, "RPBE": -0.64, "optB86b-vdW": -0.66}, "r²SCAN mean Bader charges, e": {"Ni": -1.94, "Al": 1.94}, "r²SCAN chemical potentials, in eV from the pure elements'": {"Ni-rich": {"Ni": 0.0, "Al": -1.34}, "Al-rich (where Ni vacancies cost nothing)": {"Ni": -1.06, "Al": -0.29}}}, "sites": {"on the Ni site": {"solution energy, eV": {"against pure Ni": {"r²SCAN": 1.83, "PBEsol": 1.63, "RPBE": 1.68, "optB86b-vdW": 1.68}, "Ni-rich": {"r²SCAN": 1.83, "PBEsol": 1.63, "RPBE": 1.68, "optB86b-vdW": 1.68}, "Al-rich (where Ni vacancies cost nothing)": {"r²SCAN": 0.78, "PBEsol": 0.51, "RPBE": 0.64, "optB86b-vdW": 0.62}}, "agreement": "r²SCAN, PBEsol, RPBE and optB86b-vdW put its value against pure Ni from 1.63 to 1.83 eV, a spread of 11% of r²SCAN's value.", "in r²SCAN": {"guest's nearest atoms' distances, Å": {"Al": [2.58, 2.58, 2.58, 2.58, 2.58, 2.58, 2.58, 2.58], "Ni": [2.87, 2.87, 2.87, 2.87, 2.87, 2.88]}, "guest's Bader charge, e": -1.66, "guest's Bader volume, Å³": 20.4, "guest's moment, μB": 0.0, "relaxation volume, Å³": 8.3, "those distances in the perfect crystal, Å": {"Al": [2.48, 2.48, 2.48, 2.48, 2.48, 2.48, 2.48, 2.48], "Ni": [2.86, 2.86, 2.86, 2.86, 2.86, 2.86]}, "guest's distance from the site, Å": 0.0, "largest move of a host atom, Å": 0.1, "strain energy of the fixed cell, eV": 0.03, "atoms around the guest (x y z from it, Å)": "Al 1.49 1.49 1.49; Al 1.49 -1.49 1.49; Al -1.49 1.49 -1.49; Al -1.49 1.49 1.49; Al -1.49 -1.49 -1.49; Al -1.49 -1.49 1.49; Al 1.49 -1.49 -1.49; Al 1.49 1.49 -1.49; Ni -2.87 0.00 0.00; Ni 0.00 0.00 -2.87; Ni 2.87 0.00 0.00; Ni 0.00 0.00 2.87; Ni 0.00 2.87 0.00; Ni 0.00 -2.88 0.00"}}, "on the Al site": {"solution energy, eV": {"against pure Al": {"r²SCAN": 1.95, "PBEsol": 1.69, "RPBE": 1.74, "optB86b-vdW": 1.7}, "Ni-rich": {"r²SCAN": 0.61, "PBEsol": 0.35, "RPBE": 0.47, "optB86b-vdW": 0.38}, "Al-rich (where Ni vacancies cost nothing)": {"r²SCAN": 1.67, "PBEsol": 1.47, "RPBE": 1.51, "optB86b-vdW": 1.45}}, "agreement": "r²SCAN, PBEsol, RPBE and optB86b-vdW put its value against pure Al from 1.69 to 1.95 eV, a spread of 13% of r²SCAN's value.", "in r²SCAN": {"guest's nearest atoms' distances, Å": {"Ni": [2.6, 2.6, 2.6, 2.6, 2.6, 2.6, 2.6, 2.6], "Al": [2.83, 2.83, 2.83, 2.83, 2.83, 2.83]}, "guest's Bader charge, e": -0.45, "guest's Bader volume, Å³": 15.8, "guest's moment, μB": 0.0, "relaxation volume, Å³": 4.3, "those distances in the perfect crystal, Å": {"Ni": [2.48, 2.48, 2.48, 2.48, 2.48, 2.48, 2.48, 2.48], "Al": [2.86, 2.86, 2.86, 2.86, 2.86, 2.86]}, "guest's distance from the site, Å": 0.0, "largest move of a host atom, Å": 0.12, "strain energy of the fixed cell, eV": 0.01, "atoms around the guest (x y z from it, Å)": "Ni -1.50 -1.50 -1.50; Ni 1.50 1.50 1.50; Ni -1.50 -1.50 1.50; Ni -1.50 1.50 1.50; Ni -1.50 1.50 -1.49; Ni 1.50 -1.50 -1.50; Ni 1.50 1.50 -1.49; Ni 1.50 -1.50 1.50; Al 0.00 0.00 -2.83; Al 0.00 0.00 2.83; Al 0.00 2.83 0.00; Al 0.00 -2.83 0.00; Al -2.83 0.00 0.00; Al 2.83 0.00 0.00"}}}, "compared": {"Ni-rich": {"lowest of these sites": {"r²SCAN": "Al site", "PBEsol": "Al site", "RPBE": "Al site", "optB86b-vdW": "Al site"}, "each route's highest saddle over the guest on its lowest site, eV": {"by Ni vacancies": {"r²SCAN": 4.99, "PBEsol": 4.96, "RPBE": 4.57, "optB86b-vdW": 4.77}, "by Al vacancies": {"r²SCAN": 3.0, "PBEsol": 3.01, "RPBE": 2.52, "optB86b-vdW": 2.73}}, "lowest of these routes": {"r²SCAN": "by Al vacancies", "PBEsol": "by Al vacancies", "RPBE": "by Al vacancies", "optB86b-vdW": "by Al vacancies"}}, "Al-rich (where Ni vacancies cost nothing)": {"lowest of these sites": {"r²SCAN": "Ni site", "PBEsol": "Ni site", "RPBE": "Ni site", "optB86b-vdW": "Ni site"}, "each route's highest saddle over the guest on its lowest site, or in a pair with a vacancy where that lies lower, eV": {"by Ni vacancies": {"r²SCAN": 2.78, "PBEsol": 2.64, "RPBE": 2.4, "optB86b-vdW": 2.48}, "by Al vacancies": {"r²SCAN": 5.02, "PBEsol": 5.16, "RPBE": 4.51, "optB86b-vdW": 4.69}}, "such a pair's depth under the lowest site, with its vacancy paid for and with no clusters, eV": {"on Ni sites": {"r²SCAN": 0.07, "PBEsol": 0.07, "RPBE": 0.07, "optB86b-vdW": 0.07}}, "lowest of these routes": {"r²SCAN": "by Ni vacancies", "PBEsol": "by Ni vacancies", "RPBE": "by Ni vacancies", "optB86b-vdW": "by Ni vacancies"}}}, "notes_on_the_results": {"doubts": ["The route by Ni vacancies has doubts, which its own record lists."]}, "run_times": ["r²SCAN relaxation of the perfect supercell, in our DFT code (108 atoms): 32 s on 16 vCPUs (AMD EPYC).", "r²SCAN single points at the full cutoff, on the fine mesh with a search for lower electronic states, and on the coarse mesh, in our DFT code, 3 runs (108 atoms): 1,017 to 2,210 s each on 16 vCPUs (AMD EPYC, Intel Xeon).", "single points in PBEsol, RPBE, optB86b-vdW, in our DFT code, 3 runs (108 atoms): 93 to 158 s each on 8 vCPUs (AMD EPYC).", "relaxations of a reference crystal or molecule in each functional, in our DFT code, 8 runs (1 to 4 atoms): 4 to 20 s each on 8 vCPUs (AMD EPYC).", "a search for single sites' forms with the learned potential PET-OMat-S 1.0, which only proposes structures, 2 runs (108 atoms): 34 to 35 s each on 4 vCPUs (AMD EPYC, Intel Xeon).", "r²SCAN relaxations of one site, in our DFT code, 2 runs (108 atoms): 45 to 64 s each on 8 vCPUs (AMD EPYC)."]}